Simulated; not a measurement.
{"formula": "CsNaFe9(PO4)6F2", "space_group": "P-1", "property": "effective masses", "method": {"name": "r²SCAN+U without spin–orbit coupling or phonons, as the bare bands' conductivity masses, averaged over each edge's carriers at 300 K", "program": "The DFT code and BoltzTraP2 26.3.1"}, "notes": ["A carrier's mass is the harmonic mean over directions.", "The distance to the next band is the least at one k-point, among the states within 0.1 eV of the edge.", "The moments are held in their order, which a real crystal may have lost at 300 K. Another order, even of nearly the same energy, can halve or double a heavy mass.", "Values are capped at 50 mₑ. A heavier mass is only rough, and the interpolation's noise can make it far too light.", "These masses can depend strongly on the U, and with the same U two codes differed by a quarter in one of our tests. Real carriers in such a crystal may hop as small polarons, which are left out.", "The remaining notes are on the crystal's structure and ground state.", "In our tests on oxides, the gap in r²SCAN with a U missed measured ones by 0.5 eV on average, and was about as often too wide as too narrow.", "r²SCAN+U can choose the wrong magnetic order, or give one to a crystal that really has none.", "With a U, an order of the d orbitals can distort a crystal far more than it really does."], "caution": "Some of these results are doubtful; see the notes after them.", "values": {"electron_mass_mₑ": 9.5, "electron_masses_by_direction_mₑ": {"at 16° from [01−1]": 8.3, "at 13° from [1−1−1]": 9.3, "at 8° from [110]": 11}, "electron_density_of_states_mass_mₑ": 3.0, "effective_density_of_conduction_states_at_300_K_per_cm3": 1.3e+20, "distance_to_the_next_conduction_band_of_its_spin_eV": 0.0, "hole_mass_mₑ": "over 50", "hole_masses_by_direction_mₑ": {"at 14° from [110]": "over 50", "at 11° from [1−11]": "over 50", "at 17° from [1−1−1]": "over 50"}, "hole_density_of_states_mass_mₑ": 18, "effective_density_of_valence_states_at_300_K_per_cm3": 1.8e+21, "distance_to_the_next_valence_band_of_its_spin_eV": 0.28}, "structure": {"cell": {"a": 8.051, "b": 8.2, "c": 8.75, "alpha": 72.4, "beta": 72.51, "gamma": 81.3}, "sites": [["Cs", "1a", 0, 0, 0], ["Na", "1h", 0.5, 0.5, 0.5], ["Fe", "1b", 0, 0, 0.5], ["Fe", "2i", 0.0988, 0.4812, 0.8144], ["Fe", "2i", 0.2321, 0.2348, 0.519], ["Fe", "2i", 0.3492, 0.6445, 0.0007], ["Fe", "2i", 0.4812, 0.0956, 0.8156], ["P", "2i", 0.1766, 0.6561, 0.3319], ["P", "2i", 0.249, 0.2473, 0.1297], ["P", "2i", 0.344, 0.8214, 0.6709], ["O", "2i", 0.0444, 0.7943, 0.3885], ["O", "2i", 0.0936, 0.3377, 0.0597], ["O", "2i", 0.1171, 0.612, 0.1948], ["O", "2i", 0.1825, 0.1823, 0.319], ["O", "2i", 0.1967, 0.5029, 0.4777], ["O", "2i", 0.2006, 0.9414, 0.6086], ["O", "2i", 0.2838, 0.6385, 0.7737], ["O", "2i", 0.3354, 0.0935, 0.06], ["O", "2i", 0.3599, 0.7212, 0.2328], ["O", "2i", 0.3841, 0.8888, 0.8035], ["O", "2i", 0.3872, 0.3795, 0.0805], ["O", "2i", 0.4974, 0.1987, 0.4727], ["F", "2i", 0.2694, 0.2719, 0.7397]], "relaxed_in": "r²SCAN+U (U = 2.5 eV on Fe)", "starting_structure": "a calculated one from the Open Quantum Materials Database"}, "ground_state": {"method": "r²SCAN+U", "program": "dft", "energy_above_hull_meV_per_atom": 2, "magnetic_order": "antiferromagnetic"}, "notes_on_the_results": {"notes": ["Holes: 19000 mₑ at 14° from [110], 42000 at 11° from [1−11] and over 100000 at 17° from [1−1−1], with a harmonic mean of 37000. Their density-of-states mass, with all bands and valleys, is 17.5 mₑ. At the edge's own wavevector, the next band of its spin lies 0.28 eV lower. Among the states within 0.1 eV of the edge, that vertical distance is no smaller.", "The magnetic cell is twice as large as the crystal's primitive cell. That folds the bands, so the next band can be the same one, brought from another wavevector.", "The remaining notes are on the crystal's structure and ground state.", "The crystal's relaxation began in space group C2/m with 43 atoms in the primitive cell, and didn't keep that symmetry."], "on_the_method": {"known_error": "We have no test on magnets or on bands as narrow as its electrons' and holes', whose masses depend strongly on the functional and the U, and whose real carriers often hop as small polarons."}}, "run_times": {"this_property": ["r²SCAN+U single point with band energies, 7 runs (86 atoms, 48 k-points, spin-polarised): from 2.3 min (bands at 7 k-points) to 12 min (bands at 160 k-points) on 16 vCPUs (AMD EPYC), summing to 55 min.", "BoltzTraP2, band interpolation and Boltzmann transport (86 atoms, 38 bands, 70 irreducible k-points): 8 s on 4 vCPUs (AMD EPYC).", "Together these used 15 vCPU-hours."]}}